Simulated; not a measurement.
{"formula": "HfS3", "space_group": "P2_1/m", "property": "dielectric response", "method": {"name": "r²SCAN perturbation theory for the field, and r²SCAN+rVV10 finite displacements for the vibrations, at 0 K", "program": "dft", "known_error": "In our tests against measurements, in r²SCAN, electronic permittivities over 5, in transition metals' compounds, were typically 16% too high (12 crystals), and static ones under 20 in those compounds were 13% off (10, mostly measured at room temperature)."}, "notes": ["In our tests on crystals that have gaps under 1.5 eV and no Pb or Bi, the electronic permittivity was up to 40% off.", "The indices and the reflectance, at normal incidence, hold well below the gap and above the vibrations, and the polarisability is by Clausius and Mossotti's relation. A single permittivity is a mean over directions, and the single index and the reflectance follow from the mean electronic permittivity. The principal indices are listed lowest first, and the birefringence is their spread.", "Tensors have x along a and y in the plane of a and b, and a Born tensor is that of the atom at its site's listed position, with a row for each direction of the field. An element's sites are numbered in the structure's order.", "The listed frequencies are harmonic, at Γ and transverse, with each degenerate set given once. Stability away from Γ wasn't calculated.", "The values leave out spin–orbit coupling.", "The remaining notes are on the crystal's structure and ground state.", "The gap in r²SCAN+rVV10 is typically 20 to 30% too narrow, by our tests."], "values": {"static_permittivity": 9.98, "electronic_permittivity": 6.8, "ionic_permittivity": 3.18, "refractive_index": 2.61, "principal_refractive_indices": [2.286, 2.713, 2.796], "birefringence": 0.51, "reflectance_below_the_gap": 0.199, "electronic_polarisability_Å3_per_formula_unit": 12.9, "static_permittivity_tensor": [[9.54, 0, 0.02], [0, 14.6, 0], [0.02, 0, 5.82]], "electronic_permittivity_tensor": [[7.36, 0, 0.01], [0, 7.82, 0], [0.01, 0, 5.23]], "born_charges_e": [{"site": "Hf", "mean": 3.57, "tensor": [[2.89, 0, 0.02], [0, 5.61, 0], [0.03, 0, 2.22]]}, {"site": "S1", "mean": -0.86, "tensor": [[-0.41, 0, -0.03], [0, -1.62, 0], [-0.54, 0, -0.55]]}, {"site": "S2", "mean": -0.81, "tensor": [[-0.25, 0, 0.02], [0, -1.64, 0], [0.52, 0, -0.53]]}, {"site": "S3", "mean": -1.9, "tensor": [[-2.23, 0, -0.01], [0, -2.34, 0], [-0.01, 0, -1.14]]}], "infrared_active_frequencies_cm-1": [101, 118, 210, 231, 235, 259, 264, 342, 528], "permittivity_that_each_adds": [0.07, 0.01, 1.85, 0.39, 0.34, 0.12, 0.31, 0.08, 0.02], "other_optical_frequencies_cm-1": [73, 81, 109, 126, 126, 215, 242, 258, 266, 322, 333, 531], "highest_polar_longitudinal_frequency_cm-1": 531}, "measured": ["Measured: highest zone-centre phonon 524 cm⁻¹ (monoclinic P2_1/m, single crystal, 300 K, Raman).", "Measured: highest zone-centre phonon 525 cm⁻¹ (Bu diatomic S-S stretch, infrared transmission).", "Measured: highest zone-centre phonon 527 cm⁻¹ (298 K, Ag mode, Raman)."], "structure": {"cell": {"a": 5.104, "b": 3.596, "c": 8.987, "beta": 97.43}, "sites": [["Hf", "2e", 0.2149, 0.25, 0.3453], ["S", "2e", 0.0302, 0.25, 0.8277], ["S", "2e", 0.6233, 0.25, 0.8301], ["S", "2e", 0.7377, 0.25, 0.4466]], "relaxed_in": "r²SCAN+rVV10", "starting_structure": "a calculated one from the Materials Project"}, "ground_state": {"method": "r²SCAN+rVV10", "program": "dft", "energy_above_hull_meV_per_atom": 0, "magnetic_order": "none"}, "notes_on_the_results": {"notes": ["Light that passes straight through the layers has indices of 2.713 and 2.796, which differ by 0.083.", "Of the 3.18 that the ions add to the mean permittivity, 1.85 comes from the vibration at 210 cm⁻¹ (kinetic energy 69% S and 31% Hf), 0.39 from that at 231 cm⁻¹ (96% S) and 0.34 from that at 235 cm⁻¹ (99% S). The polar vibrations' mean frequency, weighted by what each adds and taken over inverse squares, is 223 cm⁻¹. That leaves out those under 210 cm⁻¹, which together add only 0.08.", "The lowest optical vibration's kinetic energy is 66% Hf and 34% S, and the highest one's 99% S.", "The structure's symmetry forbids piezoelectricity."]}, "run_times": {"this_property": ["r²SCAN+rVV10 finite-difference Γ-point phonons with their ground state (8 atoms, 96 k-points): 1.9 min on 16 vCPUs (AMD EPYC).", "r²SCAN DFPT permittivity and Born charges with their ground state (8 atoms, 96 k-points, 640-point k-mesh for the field's response in a reduced basis): 5.2 min on 16 vCPUs (AMD EPYC).", "Together these used 1.9 vCPU-hours."]}}